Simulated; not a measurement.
{"formula": "SrPaO2N", "space_group": "I4/mcm", "property": "band gap", "method": {"name": "HSE06, without phonons or spin–orbit coupling, but for the values that name the coupling", "program": "dft", "known_error": "In our three tests on gaps that end in an empty f level, HSE06 without spin–orbit coupling lay 0 to 1.1 eV above the measured optical gap."}, "notes": ["HSE06's band edges were sought on its k-mesh, at points where the ground state's bands lie at or near their edges, and where its own levels pointed to a narrower gap. So a place that symmetry doesn't fix is usually taken from those bands, and is only rough.", "The change that spin–orbit coupling makes to the gap is from HSE06 made self-consistent with it.", "Coordinates of k are in the reciprocal axes of the conventional cell.", "The remaining notes are on the crystal's structure and ground state.", "Few compounds of Pa have been made, so a missing competing phase is likelier than usual."], "structure": {"cell": {"a": 6.062, "c": 8.697}, "sites": [["Sr", "4b", 0, 0.5, 0.25], ["Pa", "4c", 0, 0, 0], ["O", "8h", 0.1722, 0.6722, 0], ["N", "4a", 0, 0, 0.25]], "relaxed_in": "r²SCAN", "starting_structure": "a calculated one from the Alexandria database"}, "values": {"band_gap_eV": 3.49, "gap_type": "indirect", "valence_top_at": "Γ", "conduction_bottom_at": "near k = (0, 0, 0.48)", "least_direct_gap_eV": 3.62, "least_direct_gap_at": "Γ", "band_gap_with_spin_orbit_eV": 3.23, "least_direct_gap_with_spin_orbit_eV": 3.31}, "ground_state": {"method": "r²SCAN", "program": "dft", "energy_above_hull_meV_per_atom": 25, "band_gap_eV": 2.08, "band_gap_with_spin_orbit_eV": 1.82, "magnetic_order": "none"}, "run_times": {"this_property": ["HSE06 single point with band energies, 2 runs (10 atoms): 20 s (3×3×3 k-mesh, bands at 2 k-points) and 68 s (75 k-points, bands at 6 k-points) on 16 vCPUs (Intel Xeon).", "HSE06+SOC single point with band energies (10 atoms, 3×3×3 k-mesh, bands at 2 k-points): 95 s on 16 vCPUs (Intel Xeon).", "Together these used 49 vCPU-minutes."]}}